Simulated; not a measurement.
{"formula": "C26H24Cd2N6O14", "space_group": "P-1", "property": "band gap", "method": {"name": "HSE06, without phonons or spin–orbit coupling, but for the values that name the coupling", "program": "dft", "known_error": "In our tests on 150 semiconductors to which it gave 1 to 4 eV, HSE06 missed the measured gap by 0.3 eV on average, and was up to about 1 eV too narrow in ionic ones."}, "notes": ["Coordinates of k are in the reciprocal axes of the conventional cell."], "structure": {"cell": {"a": 8.387, "b": 9.712, "c": 10.423, "alpha": 94.1, "beta": 103.42, "gamma": 112.46}, "sites": [["N", "2i", 0.0488, 0.0719, 0.2498], ["N", "2i", 0.1863, 0.017, 0.9267], ["N", "2i", 0.1725, 0.4759, 0.8483], ["H", "2i", 0.1011, 0.8385, 0.0383], ["H", "2i", 0.1716, 0.1401, 0.7656], ["H", "2i", 0.1811, 0.6869, 0.2454], ["H", "2i", 0.1954, 0.2764, 0.1856], ["H", "2i", 0.2565, 0.7049, 0.715], ["H", "2i", 0.2761, 0.4236, 0.5431], ["H", "2i", 0.354, 0.1071, 0.119], ["H", "2i", 0.3823, 0.2334, 1.0035], ["H", "2i", 0.3628, 0.8367, 0.9422], ["H", "2i", 0.421, 0.911, 0.3437], ["H", "2i", 0.4815, 0.9064, 0.1124], ["H", "2i", 0.4685, 0.9208, 0.6411], ["Cd", "2i", 0.2341, 0.0799, 0.4442], ["C", "2i", 0.0046, 0.3402, 0.4169], ["C", "2i", 0.0472, 0.5068, 0.7432], ["C", "2i", 0.0594, 0.7985, 0.5227], ["C", "2i", 0.0711, 0.8811, 0.9473], ["C", "2i", 0.0749, 0.1733, 0.163], ["C", "2i", 0.1103, 0.0413, 0.8073], ["C", "2i", 0.1145, 0.6317, 0.6837], ["C", "2i", 0.1335, 0.5914, 0.2949], ["C", "2i", 0.1847, 0.4414, 0.4608], ["C", "2i", 0.2496, 0.5671, 0.4007], ["C", "2i", 0.3611, 0.118, 0.0168], ["C", "2i", 0.4406, 0.6797, 0.4556], ["C", "2i", 0.4889, 0.9204, 0.0103], ["O", "2i", 0.0555, 0.1659, 0.5516], ["O", "2i", 0.1096, 0.3723, 0.9076], ["O", "2i", 0.2267, 0.8772, 0.5492], ["O", "2i", 0.3332, 0.5542, 0.8707], ["O", "2i", 0.4073, 0.0048, 0.3269], ["O", "2i", 0.4704, 0.3233, 0.4313], ["O", "2i", 0.5041, 0.7788, 0.3855]], "relaxed_in": "r²SCAN+rVV10", "starting_structure": "a measured one from the Crystallography Open Database"}, "values": {"band_gap_eV": 3.13, "gap_type": "indirect", "valence_top_at": "zone-boundary point k = (0, 0.5, 0)", "conduction_bottom_at": "zone-boundary point k = (0.5, 0, −0.5)", "least_direct_gap_eV": 3.17, "least_direct_gap_at": "zone-boundary point k = (0, 0.5, 0)", "band_gap_with_spin_orbit_eV": 3.13}, "ground_state": {"method": "r²SCAN+rVV10", "program": "dft", "energy_above_hull_meV_per_atom": 271, "band_gap_eV": 2.27, "magnetic_order": "none"}, "notes_on_the_results": {"notes": ["Spin–orbit coupling doesn't change the gap in r²SCAN on this structure, and so is taken not to change HSE06's.", "The remaining notes are on the crystal's structure and ground state.", "Its volume ends 5% smaller than in the measured structure from which it began. The calculation leaves out thermal and zero-point expansion."]}, "run_times": {"this_property": ["HSE06 single point with band energies (72 atoms, 12 k-points, bands at 7 k-points): 43 s on 32 vCPUs (AMD EPYC).", "r²SCAN single point, 2 runs (72 atoms): 14 s (18 k-points) and 24 s (60 k-points) on 16 vCPUs (AMD EPYC).", "r²SCAN single point with band energies, 2 runs (72 atoms, 18 k-points): 27 s (bands at 44 k-points) and 40 s (bands at 70 k-points) on 16 vCPUs (AMD EPYC).", "r²SCAN+SOC single point with band energies (72 atoms, 18 k-points, with a search for the band edges over many further k-points): 44 s on 16 vCPUs (AMD EPYC).", "Together these used 63 vCPU-minutes.", "Of these, the runs added for a study of the band edges with spin–orbit coupling (methods run: r²SCAN, r²SCAN+SOC) used 40 vCPU-minutes.", "A calculation may also rest on runs that weren't added for it."]}}